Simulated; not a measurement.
{"formula": "Sr2Cu2O5", "space_group": "Pbam", "property": "optical response and colour of a metal", "method": {"name": "r²SCAN", "program": "dft", "known_error": "In our tests on 21 metals, its reflectance near 633 nm missed the measured one by 4 percentage points in the median, but by 19 to 28 in copper, TiN and AuAl₂, and in an earlier test by 38 in VN."}, "notes": ["The spectrum is that of independent particles, without local fields or spin–orbit coupling. The free electrons' damping isn't calculated, but taken as 0.1 eV. The transitions between bands are smeared by 0.1 eV, and their lifetimes, which would smooth peaks and dips, are left out.", "A reflectance is a flat surface's at normal incidence, and the colour is that of its mirror reflection in daylight. They and ε are means over polarisations. The film is free-standing and has that mean ε, and the sunlight is AM1.5G. The sphere is far smaller than the wavelength, and a value for a range is a mean over photon energy. The dip is the lowest clear local minimum from 390 to 750 nm, and its place is only rough.", "r²SCAN puts the filled d bands of Cu too high, so any transitions from them begin too low, in a true metal by some tenths of an eV. Correlation, which makes the electrons of a narrow d band heavier, is left out, so the real plasma energies are probably lower."], "caution": "Some of these results are doubtful; see the notes after them.", "structure": {"cell": {"a": 5.481, "b": 10.898, "c": 3.695}, "sites": [["Sr", "4g", 0.2169, 0.1348, 0], ["Cu", "4h", 0.2437, 0.3782, 0.5], ["O", "2b", 0, 0, 0.5], ["O", "4g", 0.2023, 0.4027, 0], ["O", "4h", 0.0104, 0.7321, 0.5]], "relaxed_in": "r²SCAN", "starting_structure": "a calculated one from the Materials Project"}, "values": {"unscreened_plasma_energy_of_free_electrons_eV": null, "polarisation_of_plasmon_and_onset": "none, as they are those of the mean ε", "lowest_plasmon_eV": null, "interband_onset_eV": null, "reflectance_percent": {"450 nm": 48, "550 nm": 48, "633 nm": 42, "650 nm": 41}, "permittivity_at_633_nm": {"ε1": 1.0, "ε2": 11}, "dip_in_reflectance": {"wavelength_nm": 660, "reflectance_percent": 40}, "interband_ε2": {"0.5 eV": 19, "0.75 eV": 17, "1 eV": 19, "1.25 eV": 19, "1.5 eV": 14, "2 eV": 11, "3 eV": 3.5, "5 eV": 1.4}, "colour_CIELAB": {"L*": 75, "a*": -2, "b*": -1, "C*": 3}, "sunlight_absorbed_by_an_opaque_piece_percent": 53, "daylight_through_a_10_nm_film_percent": 44, "width_of_hyperbolic_range_eV": 0.0, "absorption_of_a_small_sphere_in_water_um2_per_um3": {"400 to 700 nm": 45, "700 to 1350 nm": 9.2}, "mean_interband_ε2_from_800_to_2500_nm": 18}, "ground_state": {"method": "r²SCAN", "program": "dft", "energy_above_hull_meV_per_atom": 55, "magnetic_order": "none"}, "notes_on_the_results": {"notes": ["In this method it is a semimetal, whose few free carriers depend on how the Fermi level is smeared. Their plasma energy comes out about 1.5 eV (1.1 along a, 0.8 along b and 2.1 along c), which is too rough to count as a value, and the plasmon gets none either.", "Up to 8 eV, the mean ε₂ of the transitions between bands has local peaks of 19 at 1.1 eV and 1.9 at 4.8 eV. It is already over 1 at 0.3 eV, the lowest energy that is looked at, so no onset is given. But it falls under 1 higher up. Counting only energies below 5 eV, it stays there longest from 3.70 eV, and that stretch ends at 4.38 eV.", "At 633 nm, by axis, ε is −1.9 + 12i along a, 0.16 + 11i along b and 4.8 + 9.3i along c. Depending on the polarisation, it reflects 49% along a, 43% along b and 35% along c, a contrast of 14 points.", "Between 0.5 and 5 eV, a small sphere of it in water absorbs with its most prominent peak at 2.92 eV, where its cross-section for each volume is 92 μm² per μm³ and ε is −2.8 + 2.1i for the polarisation that absorbs most. The sphere's plasmon needs ε₁ near −3.5 and a small ε₂.", "From 1.54 eV to 2.11 eV, ε₁ is negative for one polarisation and positive for another, and that is the widest of several such stretches. But to count as hyperbolic it has to be larger in size than ε₂ in both, and no such range is 0.05 eV wide. Within that stretch it comes nearest at 2.03 eV, where ε is −3.0 + 12i along a, −1.1 + 11i along b and 3.2 + 11i along c.", "The remaining notes are on the crystal's structure and ground state.", "Learned potentials relaxed some other structures of this formula and put them higher, and DFT didn't calculate them, so one may still be lower.", "By the formula's charges, there are holes on its Cu or its anions, which r²SCAN may spread too far. So the real crystal may have moments or a gap, as most other salts with such holes do in our calculations."]}, "run_times": {"this_property": ["r²SCAN single point with independent-particle optics (18 atoms, 270 k-points, 91 empty bands): 9.2 min on 16 vCPUs (AMD EPYC)."]}}